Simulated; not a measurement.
{"formula": "YMn2PaO8", "space_group": "C2", "property": "magnetic ordering temperature, exchange couplings and magnons", "method": {"name": "r²SCAN+U (U = 1.7 eV on Mn) fit to collinear orders' energies, with a classical Monte Carlo", "program": "The DFT code and UppASD 6.0.2", "known_error": "On oxides and fluorides with a U it was mostly too low, and came within a quarter of the measured ordering temperature for 7 of 9 in our first test but only 1 of 11 in a second, where it gave 0.1 to 2 times the measured one, and it was far too high for a ferromagnetic iodide."}, "notes": ["The couplings are from the energies of collinear orders, with the relaxed crystal held. 23 runs were made, in cells of up to 24 atoms. The k-meshes have 36 to 75 points.", "The Curie–Weiss temperature is much rougher than an ordering temperature, and can have the wrong sign where couplings compete.", "A coupling's neighbours are the number of such pairs that an atom of its first site has, on average.", "With the same couplings, quantum spins S would have mean-field and Curie–Weiss temperatures (S + 1)/S times as large as these classical ones.", "With a U the couplings and magnons may still be too strong. Classical spins order too low, which can hide that in the temperature.", "An element's sites are numbered as they come in the structure.", "The values leave out spin–orbit coupling.", "The remaining notes are on the crystal's structure and ground state.", "Few compounds of Pa have been made, so a missing competing phase is likelier than usual.", "In our tests on oxides, the gap in r²SCAN with a U missed measured ones by 0.5 eV on average, and was about as often too wide as too narrow.", "r²SCAN+U can choose the wrong magnetic order, or give one to a crystal that really has none."], "caution": "The crystal's structure or ground state is in some doubt; see the notes after the results.", "values": {"curie_temperature_K": 18, "mean_field_temperature_K": 29, "curie_weiss_temperature_K": 29, "model_keeps_the_order": true, "magnon_bandwidth_meV": 10, "spin_wave_stiffness_meV_Å2": 12, "exchange_stiffness_pJ_per_m": 0.2, "mean_spins_with_what_they_induce_μB": {"Mn1": 3.0, "Mn2": 3.0}, "chief_couplings": [{"pair": "Mn1–Mn2", "distance_Å": 2.92, "neighbours": 2, "J_meV": 2.87}, {"pair": "Mn1–Mn2", "distance_Å": 4.58, "neighbours": 2, "J_meV": 0.32}, {"pair": "Mn1–Mn2", "distance_Å": 5.69, "neighbours": 2, "J_meV": 0.05}, {"pair": "Mn1–Mn2", "distance_Å": 6.31, "neighbours": 2, "J_meV": 0.52}, {"pair": "Mn1–Mn1", "distance_Å": 4.85, "neighbours": 2, "J_meV": -0.4}, {"pair": "Mn1–Mn1", "distance_Å": 5.33, "neighbours": 2, "J_meV": -0.03}, {"pair": "Mn1–Mn1", "distance_Å": 6.27, "neighbours": 4, "J_meV": 0.15}, {"pair": "Mn1–Mn1", "distance_Å": 6.54, "neighbours": 2, "J_meV": -0.08}, {"pair": "Mn1–Mn1", "distance_Å": 6.63, "neighbours": 4, "J_meV": 0.09}, {"pair": "Mn2–Mn2", "distance_Å": 4.85, "neighbours": 2, "J_meV": -0.73}, {"pair": "Mn2–Mn2", "distance_Å": 5.33, "neighbours": 2, "J_meV": 0.21}, {"pair": "Mn2–Mn2", "distance_Å": 6.27, "neighbours": 4, "J_meV": 0.17}, {"pair": "Mn2–Mn2", "distance_Å": 6.54, "neighbours": 2, "J_meV": 0.12}, {"pair": "Mn2–Mn2", "distance_Å": 6.63, "neighbours": 4, "J_meV": 0.02}]}, "structure": {"cell": {"a": 6.54, "b": 10.699, "c": 4.849, "beta": 126.61}, "sites": [["Y", "2a", 0, 0, 0], ["Mn", "2a", 0, 0.5551, 0], ["Mn", "2b", 0, 0.7074, 0.5], ["Pa", "2b", 0, 0.2841, 0.5], ["O", "4c", 0.1425, 0.4296, 0.8984], ["O", "4c", 0.155, 0.8327, 0.413], ["O", "4c", 0.2276, 0.5967, 0.4744], ["O", "4c", 0.2318, 0.6705, 0.9787]], "relaxed_in": "r²SCAN+U (U = 1.7 eV on Mn)", "starting_structure": "a calculated one from the Alexandria database"}, "ground_state": {"method": "r²SCAN+U", "program": "dft", "energy_above_hull_meV_per_atom": 92, "magnetic_order": "ferromagnetic"}, "notes_on_the_results": {"notes": ["They are fitted to E = −Σ J e·e over pairs of unit vectors, so a positive J favours parallel spins. There are 14 couplings, out to 6.6 Å, which take in those of longer bonds. The fit has no separate term for one bond within that reach, at 6.45 Å, so its coupling is either missing or taken in by others. The fit misses the energies by 0.01 meV per spin, where those energies span 7.5 meV per spin.", "All of one atom's couplings add up to: Mn1 +7.43, Mn2 +7.48 meV.", "In the model this order is stable against every small turn, so no spiral, canting or other order lies lower.", "The magnons are from linear spin-wave theory without anisotropy. Their stiffness is the geometric mean of three principal values that run from 5.2 to 21 meV Å².", "The remaining notes are on the crystal's structure and ground state.", "The crystal's relaxation moved far from the starting structure.", "The crystal's relaxation began in space group I-4 with 12 atoms in the primitive cell, and didn't keep that symmetry.", "The gap depends on the magnetic order: on the k-points of the final runs in r²SCAN+U, an order with opposed spins at +1.6 meV per Mn has a gap about 0.4 eV wider than the given order's."]}, "run_times": {"this_property": ["r²SCAN+U single point, 5 runs (spin-polarised): from 65 s (12 atoms, 75 k-points) to 5.0 min (24 atoms, 36 k-points) on 4 vCPUs (Intel Xeon), summing to 13 min.", "r²SCAN+U single point, 18 runs (24 atoms, spin-polarised): from 32 s (40 k-points) to 1.8 min (45 k-points) on 16 vCPUs (Intel Xeon), summing to 17 min.", "UppASD, classical Heisenberg Monte Carlo temperature scan with the model's ground state and spin waves (2 spins and 22 couplings per cell, supercells of some thousands of spins): 27 s on 16 vCPUs (Intel Xeon).", "Together these used 5.5 vCPU-hours."]}}